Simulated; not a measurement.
{"material": "amorphous Y₂O₃", "defect": "Cr in place of Y", "method": "These results are calculated by density functional theory, in the hybrid HSE06 unless a key names another functional. The film is modelled by 6 periodic cells, with no surface, which were chosen from 12 for a low energy and a wide gap. First the learned potential PET-MAD-S 1.6 quenched them from the melt at about 600 K/ps, with springs to keep hot anions from pairing. r²SCAN then aged each by keeping whichever of over 100 local disturbances lowered it, and r²SCAN+rVV10 relaxed it to zero stress. Plain r²SCAN then relaxed its atoms once more. Each site is a random Y atom of a cell. The film only relaxes about the defect, and isn't melted or annealed with it, so an impurity that was there during growth may be bonded otherwise. Our plane-wave PAW DFT code relaxed each charge at fixed volume and spin, first in r²SCAN (500 eV) from distorted starts and from the neighbouring charges' structures, and then in HSE06 (450 eV) from the best of those, and at some sites also from the bond that two holes make in the cell with nothing added, at the k-point (¼, ¼, ¼), with Γ too for the band edges. Spin–orbit coupling and zero-point motion are left out. Charged cells have Kumagai and Oba's correction, and vertical levels that of Gake et al., both in our own code, with the film's dielectric constants from perturbation theory in r²SCAN, at Γ in one to three of its cells. A carrier that is trapped away from the defect gets a point charge of its own, even in a neutral cell. Where such a neutral has one pair and no spin, the defect's point charge is shifted by the dipole of the ions' moves. With a distant carrier the correction is rough, and can be off by more than the error stated below.", "known_error": "In our tests, mostly on vacancies, H and main-group guests in oxides and nitrides, a site's thermodynamic level in HSE06 moved by 0.05 eV in VASP at the same structures (root mean square), by 0.2 in a cell four times as large, and by 0.2 with 60% more starts, which moved a mean of six sites by 0.1. Most hardly moved, and a few by 1 eV or more. Those starts moved HSE06's vertical levels by 0.4 eV, and formation energies in both HSE06 and r²SCAN by 0.2, apart from two sites in Si₃N₄. Where we compared them, HSE06's gaps of such cells lay from about 1.5 eV under measured ones (SiO₂ and AlN) to about 1 over (Nb₂O₅), so whether a level near an edge is in a real film's gap isn't settled.", "check_against_measurements": "In HSE06, eleven vertical levels in amorphous oxides were 0.9 eV from measured absorption, photoemission and detrapping energies (root mean square), which misses our bar of 0.6, though an absorption also has the attraction that these leave out. The error in a change was 1.2 eV, against 2.1 for predicting none. HSE06's thermodynamic levels in two silicate glasses failed against redox potentials in melts: under 80% of pairs were in order, and changes were worse than predicting none. A melt compensates each charge and these cells don't, and the errors follow the defect's charge, by about 1 eV for each unit.", "definitions": "A level is the Fermi level at which two relaxed charges are equal in energy, whatever barrier lies between them. A vertical level keeps the atoms of its first charge, and has no attraction between electron and hole. Each method's edges are its own highest filled and lowest empty levels of the same cell with nothing added. They can be tail states, and they and the film's own traps can lie on the miscoordinated atoms that a fast quench leaves. U is the level at which a charge gains an electron less that at which it loses one. It is given only at sites where every carrier is on or beside the defect, and the spin on the Cr changes in both steps with no bond between anions made or broken, so its mean needn't be the difference of the mean levels. A carrier counts as spread if under about half of it lies in a sphere of 15 atoms' volume. So small a cell can't hold a shallow, hydrogen-like state. A state with no unpaired electron is spin-restricted. Each method has its own state of each charge, which is the lowest that it found before any correction, except that one with a spread carrier has to be 0.7 eV lower to count, and one with a carrier trapped elsewhere 0.5 eV. Charges that weren't tried can be lower, as the film itself can trap further carriers. A bond is any contact within 0.45 Å of the covalent radii's sum that no third atom bridges at over 80°. But two cations, or two anions, that have two N or O neighbours in common count as bonded only if they share a filled orbital near the gap. Formation energies have the Fermi level at the method's own valence edge, and exchange atoms with bcc Cr and hcp Y. They leave out what the glass itself gained, where undoing the defect shows a gain. If the Cr held all the change, its formal valence would be the charge plus 3. An atom's spin or share is that in its Voronoi cell. Where a state lists contacts between the film's cations, two that have an N or O neighbour in common appear only if they share a filled orbital near the gap. A real bond can be missing from that list.", "charges_tried": ["+3", "+2", "+1", "0", "−1"], "site": "3 of 6", "place_angstrom": [8.68, 2.21, 10.31], "bonds_of_the_Y_that_was_there_in_r2scan": "O at 2.26, O at 2.29, O at 2.29, O at 2.30, O at 2.33, O at 2.49, O at 2.66 Å", "the_host_cells_atoms_by_number_of_bonds_in_r2scan": {"O": {"3": 8, "4": 50, "5": 5}, "Y": {"5": 8, "6": 29, "7": 5}}, "structure_before_relaxing_made_from_the_r2scan_host": {"lattice_angstrom": [[11.461, 0.265, 0.094], [0.265, 11.883, 0.125], [0.094, 0.125, 11.383]], "positions_angstrom": {"O1": [6.71, 1.31, 3.44], "O2": [4.58, 6.41, 10.09], "O3": [4.72, 5.18, 1.33], "O4": [3.62, 2.58, 8.12], "O5": [1.41, 2.02, 0.9], "O6": [9.84, 6.15, 3.15], "O7": [6.94, 0.76, 10.71], "O8": [3.59, 11.79, 5.67], "O9": [6.37, 10.37, 5.08], "O10": [2.15, 11.18, 8.25], "O11": [0.48, 10.54, 5.51], "O12": [2.15, 4.86, 11.24], "O13": [4.15, 1.92, 2.2], "O14": [1.6, 4.61, 2.91], "O15": [4.21, 11.12, 2.87], "O16": [2.88, 2.6, 5.21], "O17": [5.67, 2.54, 5.7], "O18": [8.7, 9.06, 3.64], "O19": [7.42, 6.36, 9.62], "O20": [11.04, 9.71, 8.73], "O21": [11.28, 8.02, 6.42], "O22": [7.31, 3.06, 0.83], "O23": [10.63, 5.05, 0.71], "O24": [3.86, 7.91, 2.62], "O25": [1.41, 9.98, 10.68], "O26": [9.98, 2.4, 0.68], "O27": [8.78, 3.75, 6.61], "O28": [8.49, 0.6, 5.7], "O29": [8.32, 6.71, 6.5], "O30": [1.1, 4.23, 8.65], "O31": [-0.27, 1.74, 9.38], "O32": [0.36, 8.18, 3.08], "O33": [2.91, 9.12, 5.62], "O34": [4.68, 5.31, 4.42], "O35": [1.42, 7.47, 0.61], "O36": [7.16, 11.08, 1.8], "O37": [1.02, 0.93, 3.74], "O38": [6.87, 3.22, 9.31], "O39": [7.2, 8.75, 0.53], "O40": [5.21, 5.1, 7.82], "O41": [10.17, 2.69, 3.69], "O42": [10.24, 11.42, 3.48], "O43": [10.7, 6.84, 9.01], "O44": [4.76, 9.11, 8.6], "O45": [5.89, 11.78, 7.91], "O46": [9.0, 0.25, 9.08], "O47": [8.81, 9.64, 6.3], "O48": [10.35, 11.24, 0.39], "O49": [10.15, 7.96, 0.41], "O50": [6.57, 7.58, 3.22], "O51": [7.8, 4.4, 3.88], "O52": [0.31, 1.78, 6.39], "O53": [4.58, 9.03, 11.45], "O54": [4.51, 3.21, 10.85], "O55": [9.44, 4.22, 9.52], "O56": [1.48, 11.01, 1.97], "O57": [2.05, 7.65, 8.48], "O58": [11.37, 4.82, 5.98], "O59": [4.24, 12.1, 10.81], "O60": [2.87, 5.96, 6.44], "O61": [7.75, 5.72, 1.06], "O62": [5.25, 7.91, 6.1], "O63": [7.92, 9.5, 9.15], "Y64": [11.04, 1.03, 2.0], "Y65": [9.46, 8.31, 7.87], "Y66": [5.46, 9.4, 2.04], "Y67": [8.03, 11.24, 3.84], "Y68": [7.23, 8.31, 5.23], "Y69": [8.01, 11.31, 7.62], "Y70": [7.66, 2.53, 5.04], "Y71": [4.81, 10.2, 6.58], "Y72": [10.77, 3.45, 7.81], "Y73": [10.59, 9.27, 4.7], "Y74": [9.08, 3.98, 2.0], "Y75": [9.42, 5.37, 5.15], "Y76": [1.3, 9.39, 7.14], "Y77": [3.5, 6.97, 0.63], "Y78": [10.61, 0.78, 5.13], "Y79": [6.14, 5.49, 2.93], "Y80": [0.55, 7.94, 10.06], "Y81": [7.42, 4.87, 7.98], "Y82": [0.34, 3.37, 10.84], "Y83": [11.73, 9.68, 1.36], "Y84": [3.05, 3.69, 1.46], "Y85": [4.22, 4.07, 6.13], "Y86": [2.85, 0.4, 1.17], "Y87": [11.43, 11.69, 9.73], "Y88": [4.18, 7.09, 7.9], "Y89": [8.35, 10.78, 11.15], "Y90": [3.31, 4.37, 9.44], "Y91": [0.86, 6.01, 7.26], "Y92": [8.53, 7.68, 1.98], "Y93": [6.23, 4.71, 11.03], "Y94": [2.33, 1.22, 7.0], "Y95": [0.31, 6.13, 2.0], "Y96": [6.3, 8.26, 10.08], "Y97": [3.45, 10.3, 9.93], "Y98": [6.14, 1.29, 1.32], "Y99": [5.28, 1.55, 9.31], "Y100": [0.92, 3.1, 4.39], "Y101": [3.65, 7.23, 4.65], "Y102": [4.55, 1.22, 4.29], "Y103": [9.39, 6.13, 10.63], "Y104": [2.3, 10.75, 4.1], "Cr105": [8.68, 2.21, 10.31]}}, "gap_in_hse06_ev": 5.29, "gap_in_r2scan_ev": 4.3, "levels": [{"charges": "+3/+2", "above_valence_edge_in_hse06_ev": 1.48, "below_conduction_edge_in_hse06_ev": 3.82, "above_valence_edge_in_r2scan_ev": 0.11, "notes_on_hse06": ["Here a carrier lies mainly on the film's atoms beyond the defect's first neighbours at charge +3, in a trap that the film has anyway or that the defect made."]}, {"charges": "+2/+1", "above_valence_edge_in_hse06_ev": 1.16, "below_conduction_edge_in_hse06_ev": 4.14, "above_valence_edge_in_r2scan_ev": 0.77}, {"charges": "+1/0", "above_valence_edge_in_hse06_ev": 2.26, "below_conduction_edge_in_hse06_ev": 3.03, "above_valence_edge_in_r2scan_ev": 1.87}, {"charges": "0/−1", "above_valence_edge_in_hse06_ev": 3.44, "below_conduction_edge_in_hse06_ev": 1.86, "above_valence_edge_in_r2scan_ev": 2.95}, {"charges": "+3/+1", "above_valence_edge_in_hse06_ev": 1.32, "below_conduction_edge_in_hse06_ev": 3.98, "above_valence_edge_in_r2scan_ev": 0.44, "notes_on_hse06": ["Here a carrier lies mainly on the film's atoms beyond the defect's first neighbours at charge +3, in a trap that the film has anyway or that the defect made."]}], "vertical_levels": [{"from_charge": "+2", "to_charge": "+1", "above_valence_edge_in_hse06_ev": 2.53, "below_conduction_edge_in_hse06_ev": 2.76}, {"from_charge": "+1", "to_charge": "+2", "above_valence_edge_in_hse06_ev": -0.13, "below_conduction_edge_in_hse06_ev": 5.42, "notes_on_hse06": ["Here it lies within the valence band."]}, {"from_charge": "+1", "to_charge": "0", "above_valence_edge_in_hse06_ev": 3.99, "below_conduction_edge_in_hse06_ev": 1.3}, {"from_charge": "0", "to_charge": "+1", "above_valence_edge_in_hse06_ev": 0.7, "below_conduction_edge_in_hse06_ev": 4.59}, {"from_charge": "0", "to_charge": "−1", "above_valence_edge_in_hse06_ev": 4.95, "below_conduction_edge_in_hse06_ev": 0.35}, {"from_charge": "−1", "to_charge": "0", "above_valence_edge_in_hse06_ev": 1.77, "below_conduction_edge_in_hse06_ev": 3.52}], "u_by_charge_in_hse06_ev": {"+1": 1.11, "0": 1.17}, "states_in_hse06": [{"charge": "+3", "unpaired_electrons": 2, "carriers": "some trapped elsewhere in the film", "lowest_of_the_charges_tried_at_fermi_levels": "below 1.32 eV", "formation_energy_in_r2scan_ev": 1.54, "correction_included_in_hse06_ev": 0.49, "bonds_of_the_added_Cr": "O at 1.76, O at 1.81, O at 1.84, O at 1.99, O at 2.04 Å", "new_bonds_between_anions": ["O37–O41 at 1.47 Å"], "atoms_with_most_spin": [{"atom": "Cr105", "spin": 1.96}], "trapped_pairs": [{"what": "two holes, in a new bond", "mainly_on": [{"atom": "O37", "from_the_added_atom_angstrom": 5.5, "bonds": "O at 1.47, Y at 2.28, Y at 2.28, Y at 2.34 Å"}, {"atom": "O41", "from_the_added_atom_angstrom": 5.1, "bonds": "O at 1.47, Y at 2.47, Y at 2.48 Å"}]}], "other_minima": [{"uncorrected_energy_over_this_in_hse06_ev": 0.58, "unpaired_electrons": 2}, {"uncorrected_energy_over_this_in_hse06_ev": 1.16, "unpaired_electrons": 0, "carriers": "on or beside the defect"}], "unpaired_electrons_tried_in_either_method": [0, 2], "starts": {"HSE06": 4, "r²SCAN": 18}, "largest_force_ev_per_angstrom": 0.026, "relaxed_positions_of_atoms_that_moved_over_0.15_angstrom": {"O1": [6.54, 1.28, 3.51], "O2": [4.71, 6.65, 10.23], "O3": [4.64, 5.47, 1.37], "O5": [0.71, 1.03, 0.12], "O6": [9.8, 5.98, 3.06], "O7": [7.08, 1.0, 10.71], "O9": [6.14, 10.16, 4.75], "O10": [2.3, 11.1, 8.3], "O11": [0.62, 10.5, 5.33], "O12": [2.01, 4.14, 11.18], "O13": [3.82, 1.93, 2.15], "O17": [5.57, 2.43, 5.81], "O19": [7.58, 6.46, 9.53], "O20": [11.13, 9.89, 8.8], "O22": [6.71, 3.45, 1.41], "O23": [10.63, 4.71, 0.66], "O24": [3.68, 8.38, 2.9], "O25": [1.7, 10.02, 10.86], "O26": [9.23, 2.13, 0.35], "O31": [0.46, 1.58, 8.73], "O32": [0.25, 8.04, 3.03], "O33": [3.04, 8.94, 5.81], "O34": [4.75, 5.14, 4.44], "O35": [1.53, 7.34, 0.56], "O37": [0.11, 1.72, 3.16], "O38": [7.12, 3.3, 9.48], "O39": [7.34, 8.85, 0.61], "O40": [5.18, 5.04, 7.99], "O41": [10.24, 2.58, 3.44], "O42": [10.09, 11.38, 3.42], "O46": [9.07, 1.04, 9.01], "O47": [8.65, 9.73, 6.36], "O48": [10.41, 10.96, 0.35], "O49": [10.29, 7.64, 0.44], "O50": [6.53, 7.38, 3.23], "O51": [7.92, 4.23, 3.89], "O52": [0.29, 1.83, 6.0], "O53": [4.78, 9.24, 11.57], "O54": [4.62, 3.34, 10.78], "O55": [9.66, 3.84, 9.56], "O56": [1.37, 11.01, 2.32], "O59": [4.35, 12.22, 10.87], "O61": [7.85, 5.72, 0.89], "O62": [5.37, 7.79, 6.24], "O63": [8.07, 9.76, 9.29], "Y64": [10.58, 0.76, 1.61], "Y66": [5.61, 9.56, 2.23], "Y69": [8.12, 11.45, 7.74], "Y70": [7.51, 2.48, 5.15], "Y72": [10.72, 3.3, 7.63], "Y74": [8.92, 3.98, 1.87], "Y77": [3.63, 7.32, 0.8], "Y78": [10.64, 0.67, 4.95], "Y79": [6.19, 5.24, 2.92], "Y81": [7.37, 5.04, 7.9], "Y82": [0.24, 3.09, 10.54], "Y83": [11.91, 9.58, 1.43], "Y84": [3.2, 3.86, 1.45], "Y86": [2.64, 0.33, 1.1], "Y87": [11.83, 11.79, 9.88], "Y89": [8.34, 10.88, 11.31], "Y90": [3.17, 4.23, 9.38], "Y93": [6.14, 4.91, 11.02], "Y94": [2.14, 1.19, 7.1], "Y95": [0.22, 6.02, 1.85], "Y96": [6.44, 8.36, 10.15], "Y97": [3.67, 10.38, 9.95], "Y98": [6.0, 1.41, 1.34], "Y100": [1.01, 3.37, 4.44], "Y101": [3.88, 7.12, 4.75], "Y102": [4.39, 1.21, 4.28], "Y103": [9.53, 5.99, 10.58], "Y104": [2.64, 10.23, 4.01], "Cr105": [8.48, 2.28, 10.1]}}, {"charge": "+2", "unpaired_electrons": 1, "carriers": "on or beside the defect", "formation_energy_in_r2scan_ev": 1.66, "correction_included_in_hse06_ev": 0.15, "bonds_of_the_added_Cr": "O at 1.61, O at 1.79, O at 1.80, O at 1.92, O at 1.94 Å", "atoms_with_most_spin": [{"atom": "Cr105", "spin": 1.06}, {"atom": "O46", "spin": -0.12, "from_the_added_atom_angstrom": 1.6, "bonds": "Cr at 1.61, Y at 2.81 Å"}], "other_minima": [{"uncorrected_energy_over_this_in_hse06_ev": 0.12, "unpaired_electrons": 1, "carriers": "some trapped elsewhere in the film"}, {"uncorrected_energy_over_this_in_hse06_ev": 1.55, "unpaired_electrons": 1, "carriers": "some trapped elsewhere in the film"}], "unpaired_electrons_tried_in_either_method": [1], "starts": {"HSE06": 3, "r²SCAN": 12}, "largest_force_ev_per_angstrom": 0.015, "relaxed_positions_of_atoms_that_moved_over_0.15_angstrom": {"O1": [6.49, 1.24, 3.47], "O2": [4.67, 6.66, 10.23], "O3": [4.58, 5.52, 1.35], "O5": [0.7, 0.97, 0.05], "O6": [9.74, 5.93, 3.0], "O7": [7.13, 1.14, 10.72], "O9": [6.5, 10.53, 5.5], "O10": [2.35, 11.09, 8.31], "O11": [0.61, 10.48, 5.3], "O12": [1.93, 4.07, 11.14], "O13": [3.85, 2.02, 2.26], "O14": [1.65, 4.65, 2.76], "O18": [8.53, 9.08, 3.65], "O19": [7.55, 6.47, 9.51], "O20": [11.15, 9.82, 8.83], "O22": [6.66, 3.47, 1.4], "O23": [10.54, 4.65, 0.62], "O24": [3.67, 8.4, 2.9], "O25": [1.69, 9.91, 10.82], "O26": [9.3, 2.15, 0.09], "O28": [8.62, 0.58, 5.56], "O30": [0.95, 4.2, 8.49], "O31": [0.32, 1.51, 8.68], "O32": [-0.02, 7.95, 2.95], "O33": [2.99, 8.93, 5.82], "O35": [1.48, 7.26, 0.58], "O36": [7.14, 11.24, 1.74], "O37": [0.76, 1.39, 3.03], "O38": [7.05, 3.33, 9.47], "O39": [7.36, 8.87, 0.55], "O40": [5.22, 5.06, 7.97], "O41": [9.47, 2.18, 3.21], "O42": [10.21, 11.2, 3.28], "O45": [5.79, 11.79, 8.14], "O46": [8.9, 1.24, 8.84], "O48": [10.35, 11.02, 0.29], "O49": [10.23, 7.62, 0.39], "O50": [6.42, 7.54, 3.26], "O52": [0.29, 1.8, 5.94], "O53": [4.78, 9.23, 11.57], "O54": [4.56, 3.41, 10.79], "O55": [9.51, 3.84, 9.45], "O56": [1.51, 10.75, 2.24], "O58": [11.34, 4.82, 5.83], "O59": [4.36, 12.31, 11.1], "O61": [7.75, 5.81, 0.9], "O62": [5.33, 7.89, 6.26], "O63": [7.99, 9.8, 9.16], "Y64": [10.57, 0.9, 1.66], "Y65": [9.52, 8.42, 7.95], "Y66": [5.59, 9.56, 2.1], "Y69": [7.81, 11.32, 7.3], "Y71": [4.72, 10.24, 6.78], "Y72": [10.72, 3.29, 7.5], "Y74": [8.83, 3.92, 1.93], "Y77": [3.57, 7.35, 0.8], "Y78": [10.73, 0.72, 4.71], "Y81": [7.41, 5.02, 7.87], "Y82": [0.16, 3.03, 10.48], "Y84": [3.19, 3.88, 1.39], "Y86": [2.48, 0.48, 1.37], "Y87": [11.88, 11.74, 9.93], "Y89": [8.32, 10.92, 11.21], "Y90": [3.09, 4.24, 9.36], "Y93": [6.1, 4.96, 11.0], "Y94": [2.12, 1.2, 7.08], "Y95": [0.17, 5.95, 1.82], "Y96": [6.43, 8.36, 10.11], "Y97": [3.68, 10.49, 10.06], "Y98": [5.9, 1.42, 1.35], "Y100": [1.12, 3.18, 4.28], "Y101": [3.89, 7.14, 4.75], "Y103": [9.47, 6.0, 10.6], "Y104": [2.64, 10.24, 4.04], "Cr105": [8.45, 2.31, 9.95]}}, {"charge": "+1", "unpaired_electrons": 2, "carriers": "on or beside the defect", "lowest_of_the_charges_tried_at_fermi_levels": "above 1.32 eV and below 2.26 eV", "formation_energy_in_r2scan_ev": 2.43, "correction_included_in_hse06_ev": 0.0, "bonds_of_the_added_Cr": "O at 1.78, O at 1.81, O at 1.82, O at 2.00, O at 2.03 Å", "atoms_with_most_spin": [{"atom": "Cr105", "spin": 1.96}], "unpaired_electrons_tried_in_either_method": [0, 2], "starts": {"HSE06": 2, "r²SCAN": 18}, "largest_force_ev_per_angstrom": 0.014, "relaxed_positions_of_atoms_that_moved_over_0.15_angstrom": {"O2": [4.7, 6.6, 10.23], "O3": [4.59, 5.35, 1.37], "O5": [0.7, 0.91, -0.1], "O6": [9.8, 5.99, 3.08], "O7": [7.12, 0.98, 10.67], "O9": [6.14, 10.16, 4.73], "O10": [2.33, 11.08, 8.25], "O11": [0.59, 10.53, 5.34], "O12": [2.09, 4.09, 11.17], "O14": [1.67, 4.89, 2.94], "O15": [4.16, 11.26, 2.78], "O19": [7.58, 6.44, 9.53], "O22": [6.84, 3.47, 1.42], "O23": [10.67, 4.71, 0.67], "O24": [3.66, 8.39, 2.89], "O25": [1.6, 9.95, 10.78], "O26": [9.29, 2.14, 0.35], "O31": [0.48, 1.57, 8.62], "O32": [0.25, 8.1, 3.0], "O33": [3.0, 8.96, 5.78], "O35": [1.53, 7.32, 0.53], "O37": [1.42, 2.05, 2.31], "O38": [7.22, 3.31, 9.48], "O39": [7.32, 8.85, 0.61], "O41": [10.22, 2.42, 3.44], "O42": [10.12, 11.35, 3.42], "O45": [6.05, 11.78, 7.88], "O46": [9.15, 0.96, 9.05], "O47": [8.63, 9.7, 6.36], "O48": [10.39, 11.04, 0.41], "O49": [10.26, 7.65, 0.42], "O50": [6.49, 7.39, 3.2], "O52": [0.31, 1.79, 5.9], "O53": [4.74, 9.17, 11.57], "O54": [4.72, 3.27, 10.68], "O55": [9.75, 3.8, 9.54], "O56": [1.36, 11.04, 2.3], "O61": [7.87, 5.73, 0.89], "O62": [5.34, 7.82, 6.23], "O63": [8.06, 9.73, 9.3], "Y64": [10.82, 0.94, 1.73], "Y66": [5.55, 9.58, 2.2], "Y69": [8.13, 11.42, 7.77], "Y72": [10.79, 3.32, 7.57], "Y77": [3.62, 7.23, 0.81], "Y78": [10.52, 0.69, 4.96], "Y79": [6.17, 5.22, 2.9], "Y81": [7.35, 5.02, 7.89], "Y82": [0.3, 3.07, 10.52], "Y84": [3.01, 3.77, 1.63], "Y86": [2.61, 0.54, 1.19], "Y87": [11.76, 11.83, 9.86], "Y89": [8.38, 10.88, 11.33], "Y90": [3.24, 4.2, 9.38], "Y93": [6.15, 4.86, 11.05], "Y94": [2.15, 1.18, 7.03], "Y95": [0.22, 6.09, 1.87], "Y96": [6.43, 8.34, 10.15], "Y97": [3.6, 10.37, 9.99], "Y98": [6.13, 1.44, 1.34], "Y100": [0.92, 3.16, 4.15], "Y101": [3.84, 7.13, 4.73], "Y103": [9.53, 5.94, 10.59], "Y104": [2.62, 10.26, 4.0], "Cr105": [8.56, 2.26, 10.1]}}, {"charge": "0", "unpaired_electrons": 3, "carriers": "on or beside the defect", "lowest_of_the_charges_tried_at_fermi_levels": "above 2.26 eV and below 3.44 eV", "formation_energy_in_r2scan_ev": 4.3, "bonds_of_the_added_Cr": "O at 1.95, O at 1.98, O at 1.99, O at 2.02, O at 2.05 Å", "atoms_with_most_spin": [{"atom": "Cr105", "spin": 2.83}], "other_minima": [{"uncorrected_energy_over_this_in_hse06_ev": 0.07, "unpaired_electrons": 3}], "unpaired_electrons_tried_in_either_method": [1, 3], "starts": {"HSE06": 2, "r²SCAN": 16}, "largest_force_ev_per_angstrom": 0.018, "relaxed_positions_of_atoms_that_moved_over_0.15_angstrom": {"O1": [6.61, 1.25, 3.56], "O2": [4.69, 6.61, 10.26], "O3": [4.57, 5.33, 1.38], "O5": [0.73, 0.8, -0.07], "O6": [9.77, 5.97, 3.08], "O7": [7.05, 1.01, 10.76], "O9": [6.15, 10.16, 4.8], "O10": [2.37, 11.06, 8.24], "O11": [0.62, 10.53, 5.37], "O12": [1.98, 4.01, 11.16], "O14": [1.66, 4.84, 2.92], "O15": [4.21, 11.26, 2.81], "O22": [6.87, 3.41, 1.35], "O23": [10.63, 4.7, 0.68], "O24": [3.66, 8.4, 2.91], "O25": [1.6, 9.88, 10.76], "O26": [9.51, 2.09, 0.47], "O30": [1.06, 4.26, 8.45], "O31": [0.39, 1.54, 8.66], "O32": [0.19, 8.06, 3.0], "O33": [3.04, 8.96, 5.82], "O34": [4.8, 5.18, 4.45], "O35": [1.54, 7.27, 0.54], "O37": [1.38, 2.0, 2.31], "O38": [7.04, 3.28, 9.36], "O39": [7.33, 8.86, 0.6], "O40": [5.09, 5.04, 7.95], "O41": [10.23, 2.4, 3.52], "O45": [6.06, 11.78, 7.94], "O46": [9.14, 0.58, 9.3], "O48": [10.41, 10.94, 0.5], "O49": [10.26, 7.6, 0.4], "O50": [6.47, 7.39, 3.21], "O51": [7.87, 4.27, 3.92], "O52": [0.32, 1.8, 5.95], "O53": [4.74, 9.17, 11.6], "O54": [4.62, 3.28, 10.74], "O55": [9.69, 3.78, 9.56], "O56": [1.41, 10.97, 2.34], "O59": [4.32, 12.21, 10.9], "O61": [7.82, 5.73, 0.91], "O62": [5.37, 7.81, 6.28], "O63": [8.05, 9.64, 9.27], "Y64": [10.84, 0.89, 1.8], "Y66": [5.59, 9.57, 2.19], "Y69": [8.16, 11.39, 7.83], "Y70": [7.54, 2.49, 5.14], "Y72": [10.8, 3.36, 7.6], "Y77": [3.63, 7.23, 0.83], "Y78": [10.51, 0.69, 5.05], "Y79": [6.19, 5.21, 2.87], "Y81": [7.29, 4.95, 7.89], "Y82": [0.17, 2.94, 10.62], "Y83": [11.93, 9.62, 1.4], "Y86": [2.62, 0.51, 1.22], "Y87": [11.64, 11.79, 9.91], "Y89": [8.41, 10.94, 11.29], "Y90": [3.14, 4.16, 9.39], "Y93": [6.12, 4.83, 11.02], "Y94": [2.13, 1.16, 7.06], "Y95": [0.19, 6.05, 1.87], "Y96": [6.43, 8.32, 10.17], "Y97": [3.59, 10.39, 10.02], "Y100": [0.9, 3.14, 4.15], "Y101": [3.92, 7.14, 4.74], "Y103": [9.5, 5.91, 10.59], "Y104": [2.67, 10.26, 4.04], "Cr105": [8.49, 2.24, 10.17]}}, {"charge": "−1", "unpaired_electrons": 4, "carriers": "on or beside the defect", "lowest_of_the_charges_tried_at_fermi_levels": "above 3.44 eV", "formation_energy_in_r2scan_ev": 7.24, "correction_included_in_hse06_ev": 0.18, "bonds_of_the_added_Cr": "O at 2.01, O at 2.06, O at 2.06, O at 2.10 Å", "atoms_with_most_spin": [{"atom": "Cr105", "spin": 3.67}], "unpaired_electrons_tried_in_either_method": [0, 2, 4], "starts": {"HSE06": 1, "r²SCAN": 19}, "largest_force_ev_per_angstrom": 0.012, "relaxed_positions_of_atoms_that_moved_over_0.15_angstrom": {"O1": [6.6, 1.28, 3.57], "O2": [4.66, 6.6, 10.26], "O3": [4.54, 5.35, 1.41], "O5": [0.72, 0.77, -0.06], "O6": [9.75, 6.01, 3.09], "O7": [7.02, 1.05, 10.79], "O9": [6.19, 10.23, 4.9], "O10": [2.37, 11.07, 8.23], "O11": [0.61, 10.54, 5.39], "O12": [1.93, 4.0, 11.16], "O14": [1.63, 4.82, 2.92], "O15": [4.21, 11.27, 2.83], "O22": [6.83, 3.44, 1.4], "O23": [10.61, 4.75, 0.71], "O24": [3.65, 8.42, 2.9], "O25": [1.59, 9.85, 10.76], "O26": [9.58, 2.16, 0.59], "O30": [1.13, 4.26, 8.36], "O31": [0.32, 1.55, 8.7], "O32": [0.17, 8.07, 3.0], "O33": [3.05, 8.97, 5.82], "O34": [4.82, 5.18, 4.46], "O35": [1.53, 7.24, 0.55], "O37": [1.34, 2.0, 2.31], "O38": [6.92, 3.38, 9.33], "O39": [7.32, 8.88, 0.58], "O40": [5.02, 5.06, 7.93], "O41": [10.22, 2.42, 3.59], "O45": [6.02, 11.78, 8.0], "O46": [9.14, 0.2, 9.26], "O48": [10.38, 10.95, 0.54], "O49": [10.26, 7.63, 0.41], "O50": [6.43, 7.44, 3.22], "O52": [0.3, 1.82, 5.98], "O53": [4.72, 9.18, 11.59], "O55": [9.72, 3.9, 9.58], "O56": [1.41, 10.95, 2.35], "O59": [4.3, 12.22, 10.93], "O62": [5.39, 7.83, 6.29], "Y64": [10.85, 0.9, 1.85], "Y66": [5.58, 9.59, 2.15], "Y69": [8.14, 11.34, 7.8], "Y70": [7.52, 2.51, 5.16], "Y72": [10.8, 3.4, 7.63], "Y77": [3.62, 7.24, 0.83], "Y78": [10.48, 0.7, 5.1], "Y79": [6.19, 5.24, 2.86], "Y81": [7.24, 4.97, 7.89], "Y82": [0.12, 2.92, 10.69], "Y83": [11.91, 9.62, 1.39], "Y85": [4.07, 4.04, 6.15], "Y86": [2.6, 0.51, 1.23], "Y87": [11.57, 11.76, 9.91], "Y89": [8.41, 10.99, 11.21], "Y90": [3.13, 4.16, 9.4], "Y91": [0.88, 6.04, 7.1], "Y93": [6.11, 4.82, 11.02], "Y94": [2.12, 1.18, 7.09], "Y95": [0.17, 6.06, 1.9], "Y97": [3.57, 10.41, 10.02], "Y98": [6.05, 1.41, 1.38], "Y100": [0.88, 3.14, 4.16], "Y101": [3.97, 7.17, 4.72], "Y103": [9.48, 5.93, 10.59], "Y104": [2.66, 10.27, 4.05], "Cr105": [8.42, 2.47, 10.3]}}]}